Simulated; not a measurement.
{"formula": "CePd2Ge2", "space_group": "I4/mmm", "property": "phonon spectrum", "method": {"name": "harmonic phonons by finite displacements in r²SCAN", "program": "The DFT code for the forces and phonopy 4.13 for the dynamical matrices, with our own scripts for the force constants, their interpolation and the sums", "known_error": "In our tests on crystals that r²SCAN makes magnetic metals, the highest optical frequency at Γ, without any longitudinal shift, was typically 4% from the measured one and at worst 19% (12 crystals), but it gave a stable ferromagnet (hcp Co) a large imaginary mode in two programs. Those tests had phonopy's usual interpolation, and not this one, which hasn't been tested against measurement. It's least sure for the softest sound waves, which it can make too stiff or too soft, and so for the displacements, above all in layers, chains or molecules."}, "notes": ["The force constants are from frozen waves at 8 distinct wavevectors, on a superlattice that is at least 11 Å across.", "Its magnetic state has less symmetry than its space group, as has any distortion that comes with it, which can split modes, and where it makes two kinds of one named point, the softer is listed.", "The electrons are smeared by 0.15 eV, which weakens any anomaly that comes from the Fermi surface.", "The sums over the modes are given whether or not the crystal survives to each temperature, and leave out anharmonicity, thermal expansion, the electrons' part and the spins' part.", "The k-points can move a metal's low modes far: in our tests a denser mesh raised one by half in one metal, and made a large imaginary one real in another.", "The spectrum is that of this magnetic state, and weak moments that the real metal lacks could hide an instability.", "An instability that the Fermi surface causes between the calculated wavevectors could be missed, as could a weak one to a uniform strain.", "The Debye temperature is that of a Debye spectrum with the same mean frequency, and can lie far from the usual one, which rests on the sound waves.", "Wavevectors q are in the reciprocal axes of the conventional cell.", "The remaining notes are on the crystal's structure and ground state.", "r²SCAN leaves the 4f electron of trivalent Ce at the Fermi level, which can make an insulator a metal. A partly filled 4f shell has several states in r²SCAN, and a calculation can end in one that is up to 0.1 eV per atom above the lowest.", "r²SCAN can give a metal moments that are too large, or that the real one lacks, and can choose the wrong order."], "caution": "The crystal's structure or ground state is in some doubt; see the notes after the results.", "structure": {"cell": {"a": 4.348, "c": 10.078}, "sites": [["Ce", "2a", 0, 0, 0], ["Pd", "4d", 0, 0.5, 0.25], ["Ge", "4e", 0, 0, 0.3775]], "relaxed_in": "r²SCAN", "starting_structure": "a calculated one from the Materials Project"}, "values": {"has_imaginary_modes": false, "highest_frequency_cm-1": 244, "optical_frequencies_at_gamma_cm-1": [52, 56, 100, 106, 106, 115, 171, 191, 191, 200, 201, 235], "frequencies_at_zone_boundary_cm-1": {"q = (1/2, 0, 1/2)": [34, 40, 64, 84, 88, 100, 101, 102, 118, 166, 183, 184, 191, 193, 232], "q = (0, 0, 1)": [56, 59, 63, 63, 89, 89, 92, 108, 116, 152, 188, 188, 202, 202, 244], "q = (1/2, 1/2, 0)": [63, 71, 77, 94, 94, 98, 112, 113, 128, 176, 178, 183, 185, 192, 220]}, "dispersion_cm-1": {"(ζ, 0, 0)": {"ζ = 0": [0, 0, 0, 52, 56, 100, 106, 106, 115, 171, 191, 191, 200, 201, 235], "ζ = 1/4*": [30, 42, 48, 72, 74, 94, 103, 106, 112, 168, 183, 190, 197, 198, 235], "ζ = 1/2*": [36, 40, 64, 84, 88, 100, 100, 104, 118, 166, 183, 185, 191, 193, 232], "ζ = 3/4*": [50, 54, 59, 75, 91, 93, 95, 109, 118, 162, 182, 189, 198, 198, 237], "ζ = 1": [56, 59, 63, 63, 89, 89, 92, 108, 116, 152, 188, 188, 202, 202, 244]}, "(ζ, ζ, 0)": {"ζ = 0": [0, 0, 0, 52, 56, 100, 106, 106, 115, 171, 191, 191, 200, 201, 235], "ζ = 1/8*": [32, 34, 49, 53, 65, 94, 104, 110, 113, 169, 187, 190, 198, 200, 235], "ζ = 1/4*": [57, 59, 68, 78, 84, 88, 99, 105, 117, 166, 181, 190, 192, 198, 232], "ζ = 3/8*": [67, 71, 77, 89, 96, 97, 97, 115, 116, 170, 181, 184, 191, 192, 225], "ζ = 1/2": [63, 71, 77, 94, 94, 98, 112, 113, 128, 176, 178, 183, 185, 192, 220]}, "(0, 0, ζ)": {"ζ = 0": [0, 0, 0, 52, 56, 100, 106, 106, 115, 171, 191, 191, 200, 201, 235], "ζ = 1/4*": [20, 20, 37, 53, 57, 101, 104, 105, 113, 170, 190, 190, 201, 201, 236], "ζ = 1/2*": [38, 38, 57, 60, 69, 99, 100, 104, 109, 165, 189, 189, 201, 201, 240], "ζ = 3/4*": [51, 52, 61, 63, 89, 92, 93, 107, 109, 157, 188, 188, 202, 202, 243], "ζ = 1": [56, 59, 63, 63, 89, 89, 92, 108, 116, 152, 188, 188, 202, 202, 244]}}, "density_of_states": {"bin_width_cm-1": 20, "percent_of_modes": [0, 2, 9, 12, 21, 14, 2, 0, 7, 25, 1, 6, 0]}, "mean_frequency_cm-1": 128, "mean_frequency_by_element_cm-1": {"Ce": 97, "Pd": 106, "Ge": 165}, "debye_temperature_of_the_mean_frequency_K": 245, "widest_gap_cm-1": 23, "branch_groups": [{"branches": 9, "range_cm-1": [0, 129], "kinetic_energy_percent": {"Pd": 52, "Ce": 32, "Ge": 16}}, {"branches": 5, "range_cm-1": [152, 202], "kinetic_energy_percent": {"Ge": 73, "Pd": 26}}, {"branches": 1, "range_cm-1": [220, 244], "kinetic_energy_percent": {"Ge": 94}}], "zero_point_energy_meV_per_atom": 23.7, "vibrational_free_energy_meV_per_atom": {"50 K": 23, "100 K": 17, "200 K": -8, "298 K": -45, "600 K": -201, "1000 K": -468}, "vibrational_entropy_J_per_K_mol_atoms": {"50 K": 6.0, "100 K": 16.3, "200 K": 31.0, "298 K": 40.4, "600 K": 57.5, "1000 K": 70.2}, "isochoric_heat_capacity_J_per_K_mol_atoms": {"50 K": 10.6, "100 K": 18.6, "200 K": 23.0, "298 K": 24.0, "600 K": 24.7, "1000 K": 24.9}, "isochoric_specific_heat_at_298_K_J_per_g_K": 0.241, "mean_on_site_force_constant_N_per_m": {"Ce": 81, "Pd": 85, "Ge": 131}, "rms_displacement_along_one_axis_at_298_K_Å": {"Ce": 0.084, "Pd": 0.109, "Ge": 0.096}, "rms_displacement_along_one_axis_at_0_K_Å": {"Ce": 0.036, "Pd": 0.043, "Ge": 0.043}, "rms_displacement_by_axis_at_298_K_Å": {"Ce": {"c": 0.089, "perpendicular to c": 0.082}, "Pd": {"c": 0.098, "perpendicular to c": 0.114}, "Ge": {"c": 0.091, "perpendicular to c": 0.098}}}, "ground_state": {"method": "r²SCAN", "program": "dft", "energy_above_hull_meV_per_atom": 0, "magnetic_order": "antiferromagnetic"}, "notes_on_the_results": {"notes": ["For the interpolation, each force constant is shared among its pair's periodic images, with weights that fall as the seventh power of their distance, and the shares are then adjusted to meet Born and Huang's conditions of rotational invariance and zero stress. That leaves the modes at the superlattice's own wavevectors as they were calculated.", "One of the displaced cells first ended in another electronic state, judging by its energy, and was run again with another solver until it kept the state at rest. That other state lay 0.62 meV per atom lower, and we didn't test whether the crystal at rest has one like it.", "The zone's boundary is listed only where a wave doubles the cell. The softest mode there has 73% of its kinetic energy on Pd and 27% on Ge, and moves the atoms mostly perpendicular to c. Pd moves furthest.", "The forces are those of its calculated antiferromagnetic order at 0 K.", "The dispersion's lines are in the reciprocal axes of the conventional cell, and run from Γ up to the wave that doubles the primitive cell. A point with * is interpolated, which is least sure for the lowest branches, and can make a real mode imaginary, or an imaginary one real. The moments make some equivalent directions unlike. Each line is only one of those, and its indices don't say which.", "The remaining notes are on the crystal's structure and ground state.", "Learned potentials relaxed some other structures of this formula and put them higher, and DFT didn't calculate them, so one may still be lower."]}, "run_times": {"this_property": ["r²SCAN single point, 36 runs (spin-polarised): from 2.9 min (10 atoms, 480 k-points) to 38 min (20 atoms, 240 k-points) on 16 vCPUs (Intel Xeon), summing to 13 h.", "r²SCAN single point (10 atoms, 480 k-points, spin-polarised): 1.7 h on 4 vCPUs (Intel Xeon).", "phonopy, phonon spectrum and thermal properties from given force constants, 2 runs (5 atoms): 1 s each on 1 vCPU (Intel Xeon).", "phonopy, phonon density of states from given force constants (5 atoms): 1 s on 1 vCPU (Intel Xeon).", "phonopy, phonon dispersion from given force constants (5 atoms): 1 s on 1 vCPU (Intel Xeon).", "Together these used 214 vCPU-hours."]}}